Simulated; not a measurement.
{"formula": "C10H10FeN4O10", "space_group": "P-1", "property": "electric field gradients and quadrupole couplings", "method": {"name": "r²SCAN+rVV10", "program": "dft", "known_error": "In our tests on 74 crystals, none a known magnet or with a U, 83 quadrupole couplings lay typically 10% from the measured ones, but small ones can be far off, and in four salts with nearly degenerate d orbitals Fe's Mössbauer splittings were mostly 1.6 to 3 times too large."}, "notes": ["The gradients are for atoms at rest. Vzz is the tensor's principal value of largest size. A coupling is the size of eQVzz/h, for the isotope's tabulated quadrupole moment Q (Stone, IAEA, INDC(NDS)-0833, 2021). A site's number counts its element's sites in the structure's order.", "The gradients are those of the magnetic state, whose order, uneven filling of the orbitals or slight distortion can give a site a gradient or an asymmetry that the structure's symmetry forbids. Where it makes a site's atoms differ, the largest is given. An NQR line leaves out the hyperfine field of that order, which would split it.", "Our tests had no ²H, and no ¹⁴N in a molecule. Where water or a CH₃, NH₃ or NH₄ group turns, a measured coupling is an average, and can be far smaller.", "The remaining notes are on the crystal's structure and ground state.", "Without a U, the gap in r²SCAN+rVV10 of a compound with moments on an open d shell can be several times too narrow.", "r²SCAN+rVV10 can choose the wrong magnetic order, or give one to a crystal that really has none."], "caution": "Some of these results are doubtful; see the notes after them.", "structure": {"cell": {"a": 4.799, "b": 6.392, "c": 12.145, "alpha": 75.37, "beta": 85.2, "gamma": 69.09}, "sites": [["Fe", "1a", 0, 0, 0], ["C", "2i", 0.0947, 0.8535, 0.7851], ["C", "2i", 0.0857, 0.2768, 0.1469], ["C", "2i", 0.1808, 0.7587, 0.5843], ["C", "2i", 0.1992, 0.8688, 0.6746], ["C", "2i", 0.3224, 0.0981, 0.7527], ["O", "2i", 0.025, 0.6211, 0.6055], ["O", "2i", 0.1523, 0.247, 0.0478], ["O", "2i", 0.1663, 0.4056, 0.1908], ["O", "2i", 0.3031, 0.7965, 0.4927], ["O", "2i", 0.378, 0.7294, 0.0767], ["N", "2i", 0.1748, 0.997, 0.8323], ["N", "2i", 0.3407, 0.0255, 0.6571], ["H", "2i", 0.0589, 0.3925, 0.3141], ["H", "2i", 0.334, 0.5874, 0.111], ["H", "2i", 0.4205, 0.2199, 0.7631], ["H", "2i", 0.4466, 0.0815, 0.5845], ["H", "2i", 0.5603, 0.701, 0.0302]], "relaxed_in": "r²SCAN+rVV10", "starting_structure": "a measured one from the Crystallography Open Database"}, "values": {"sites": {"Fe": {"Vzz_1e21_V_per_m2": 18.0, "asymmetry": 0.36}, "C1": {"Vzz_1e21_V_per_m2": -1.43, "asymmetry": 0.32}, "C2": {"Vzz_1e21_V_per_m2": 3.46, "asymmetry": 0.26}, "C3": {"Vzz_1e21_V_per_m2": 3.15, "asymmetry": 0.64}, "C4": {"Vzz_1e21_V_per_m2": -1.8, "asymmetry": 0.54}, "C5": {"Vzz_1e21_V_per_m2": -2.44, "asymmetry": 0.4}, "O1": {"Vzz_1e21_V_per_m2": 12.4, "asymmetry": 0.09, "isotope": "17O", "quadrupole_coupling_size_MHz": 7.67, "highest_NQR_line_MHz": 2.3}, "O2": {"Vzz_1e21_V_per_m2": -10.7, "asymmetry": 0.89, "isotope": "17O", "quadrupole_coupling_size_MHz": 6.61, "highest_NQR_line_MHz": 1.78}, "O3": {"Vzz_1e21_V_per_m2": -10.4, "asymmetry": 0.89, "isotope": "17O", "quadrupole_coupling_size_MHz": 6.46, "highest_NQR_line_MHz": 1.74}, "O4": {"Vzz_1e21_V_per_m2": -14.1, "asymmetry": 0.28, "isotope": "17O", "quadrupole_coupling_size_MHz": 8.71, "highest_NQR_line_MHz": 2.57}, "O5": {"Vzz_1e21_V_per_m2": -12.1, "asymmetry": 0.81, "isotope": "17O", "quadrupole_coupling_size_MHz": 7.5, "highest_NQR_line_MHz": 2.05}, "N1": {"Vzz_1e21_V_per_m2": -6.1, "asymmetry": 0.26, "Vzz_axis": "at 51° to its shortest bond (to C)", "isotope": "14N", "quadrupole_coupling_size_MHz": 3.02, "highest_NQR_line_MHz": 2.46}, "N2": {"Vzz_1e21_V_per_m2": -3.09, "asymmetry": 0.95, "Vzz_axis": "at 89° to the line to its nearest atom, an H", "isotope": "14N", "quadrupole_coupling_size_MHz": 1.52, "highest_NQR_line_MHz": 1.51}, "H1": {"Vzz_1e21_V_per_m2": 2.03, "asymmetry": 0.22, "isotope": "2H", "quadrupole_coupling_size_MHz": 0.14, "highest_NQR_line_MHz": 0.113}, "H2": {"Vzz_1e21_V_per_m2": 3.16, "asymmetry": 0.11, "isotope": "2H", "quadrupole_coupling_size_MHz": 0.218, "highest_NQR_line_MHz": 0.17}, "H3": {"Vzz_1e21_V_per_m2": 2.83, "asymmetry": 0.07, "isotope": "2H", "quadrupole_coupling_size_MHz": 0.196, "highest_NQR_line_MHz": 0.15}, "H4": {"Vzz_1e21_V_per_m2": 2.75, "asymmetry": 0.14, "isotope": "2H", "quadrupole_coupling_size_MHz": 0.19, "highest_NQR_line_MHz": 0.15}, "H5": {"Vzz_1e21_V_per_m2": 3.16, "asymmetry": 0.11, "isotope": "2H", "quadrupole_coupling_size_MHz": 0.218, "highest_NQR_line_MHz": 0.169}}}, "ground_state": {"method": "r²SCAN+rVV10", "program": "dft", "energy_above_hull_meV_per_atom": 119, "magnetic_order": "ferromagnetic", "kind_of_order_is_decided_in_this_method": false}, "notes_on_the_results": {"notes": ["By Löwdin's projections, N1's p orbital along the axis of Vzz holds 1.55 electrons, and the two across it 1.21 each on average; N2's p orbital along the axis of Vzz holds 1.44 electrons, and the two across it 1.26 each on average. These counts move charge from anions to cations, so they compare only between sites with like neighbours, and to about 0.03 electron. In our tests such counts followed large changes of a gradient, but not always those of about 10%.", "Where the asymmetry is near 1, Vzz's sign and axis say little.", "The remaining notes are on the crystal's structure and ground state.", "Its volume ends 7% smaller than in the measured structure from which it began. The calculation leaves out thermal and zero-point expansion.", "The magnetic order is undecided, since the lowest states are too close to rank with confidence."]}, "run_times": {"this_property": ["r²SCAN+rVV10 single point with electric field gradients (35 atoms, 144 k-points, spin-polarised): 7.8 min on 16 vCPUs (AMD EPYC).", "r²SCAN+rVV10 single point (35 atoms, 144 k-points, spin-polarised): 7.0 min on 16 vCPUs (AMD EPYC).", "Together these used 3.9 vCPU-hours."]}}